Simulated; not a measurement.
{"formula": "Zn2CrV3O8", "space_group": "R-3", "property": "a calculation that gave no result", "of": {"calculation": "magnetocrystalline anisotropy", "settings": {"functional": "r2SCAN", "self-consistent": false}}, "method": {"name": "magnetocrystalline anisotropy, for the crystal as relaxed in r²SCAN+U (U = 1 eV on Cr and 1 eV on V)", "program": "dft"}, "notes": ["The remaining notes are on the crystal's structure and ground state.", "In our tests on oxides, the gap in r²SCAN with a U missed measured ones by 0.5 eV on average, and was about as often too wide as too narrow.", "r²SCAN+U can choose the wrong magnetic order, or give one to a crystal that really has none.", "With a U, an order of the d orbitals can distort a crystal far more than it really does."], "structure": {"cell": {"a": 5.936, "c": 14.521}, "sites": [["Zn", "6c", 0, 0, 0.3749], ["Cr", "3a", 0, 0, 0], ["V", "9d", 0.5, 0, 0.5], ["O", "6c", 0, 0, 0.2388], ["O", "18f", 0.0279, 0.5061, 0.7517]], "relaxed_in": "r²SCAN+U (U = 1 eV on Cr and 1 eV on V)", "starting_structure": "a guess, made by putting other elements into another crystal's structure, and relaxing or resizing it with learned potentials"}, "ground_state": {"method": "r²SCAN+U", "program": "dft", "energy_above_hull_meV_per_atom": 2, "magnetic_order": "ferrimagnetic"}, "notes_on_the_results": {"notes": ["The anisotropy is not settled, since the spins' response to spin–orbit coupling comes out unstable. An unstable response may be the method's fault, or the calculated collinear order may be no minimum.", "The remaining notes are on the crystal's structure and ground state.", "The crystal's structure is within 0.1 Å of space group R-3m.", "The crystal's relaxation began in space group R-3m with 14 atoms in the primitive cell, and didn't keep that symmetry."]}, "run_times": {"this_calculation": ["r²SCAN single point with force-theorem magnetic anisotropy, stopped by an error, 3 runs (14 atoms, 4×4×4 k-mesh, spin-polarised): 21 to 34 s each on 16 vCPUs (AMD EPYC), summing to 77 s."]}}